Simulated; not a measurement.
{"formula": "BiIrS", "space_group": "P2_13", "property": "surface energy and band edges", "of": {"face": "(1 1 0)", "termination": "S, with Ir at 0.97 Å beneath it as cut"}, "method": {"name": "r²SCAN on a slab, with HSE06 for the band edges that are marked so", "program": "dft", "known_error": "In our tests on ten faces, ionisation energies were on average 0.4 eV off in HSE06 and 0.8 in r²SCAN, and up to 1.1 and 1.7 too low (MgO), and seven faces' affinities 0.3 and 0.4 eV off on average, and up to 0.9 and 1.2; the surface energy is untested."}, "notes": ["The band edges given are the crystal's own.", "The surface stress is rough: in our test on one face of a metal, it went from 0.8 to 1.9 N/m with the mesh and the thickness.", "The cut isn't flat, but goes round some atoms.", "The cut breaks 7.4 Ir–S (2.46 Å), 3.7 Bi–Ir (2.69 Å) and 3.7 Bi–S (2.64 Å) bonds per nm², for the two new faces together.", "The slab is bare and stoichiometric. A learned potential (PET-OMat) chose its cut and starting positions, from which r²SCAN relaxed it, with its middle held. A reconstruction may have been missed.", "The remaining notes are on the crystal's structure and ground state.", "Without spin–orbit coupling, the gap in r²SCAN of a compound of Pb, Bi or Po can be far wider than the real one, as it is in PbTe and Bi₂Te₃.", "With spin–orbit coupling a gap in r²SCAN is usually too narrow, so it needn't be nearer the real one than the gap without."], "caution": "Some of these results are doubtful; see the notes after them.", "structure": {"cell": {"a": 6.185}, "sites": [["Bi", "4a", 0.3711, 0.3711, 0.3711], ["Ir", "4a", 0.0217, 0.0217, 0.0217], ["S", "4a", 0.6175, 0.6175, 0.6175]], "relaxed_in": "r²SCAN", "starting_structure": "a calculated one from the Materials Project", "slab": {"atoms": 60, "thickness_A": 21.9, "surface_cell": {"a": 6.18, "b": 8.75, "gamma": 90.0}}}, "values": {"surface_energy_J_per_m2": 1.11, "ionisation_energy_eV": 5.04, "electron_affinity_eV": 4.08, "ionisation_energy_hse06_eV": 5.22, "electron_affinity_hse06_eV": 3.81, "work_function_eV": 4.94, "gap_at_face_eV": 0.0, "tensile_surface_stress_averaged_over_directions_N_per_m": 0.6, "outer_atoms_move_out_from_slab_middle_A": {"S": -0.25}}, "ground_state": {"method": "r²SCAN", "program": "dft", "energy_above_hull_meV_per_atom": 0, "magnetic_order": "none"}, "notes_on_the_results": {"notes": ["The face has states of its own at the Fermi level. Moments or a larger reconstruction could open a gap and lower the energy.", "The band edges in HSE06 rest on its gap for the crystal, of 1.41 eV. In our tests on eight semiconductors of Ru or Ir, HSE06's gaps were 0.3 eV wider than measured on average, and r²SCAN's were the nearer in six.", "HSE06 was run on a mesh that is coarse for a slab with no gap, so its band edges are less sure.", "The values leave out spin–orbit coupling, which takes the crystal's gap from 0.96 to 0.78 eV, and can move both band edges."]}, "run_times": {"this_property": ["The learned potential PET-OMat, first guess at the structure, which DFT may not use (12 atoms): 14 s on 4 vCPUs (AMD EPYC).", "The learned potential PET-OMat, screening and relaxations of candidate slabs, 3 runs (at most 128 atoms): from 35 s (1 face) to 3.1 min (7 faces) on 16 vCPUs, summing to 4.7 min.", "r²SCAN relaxation in a fixed cell, 7 runs (cell with vacuum): from 22 s (24 atoms, 9 k-points, 5 steps) to 4.5 min (144 atoms, 4 k-points, 6 steps) on 16 vCPUs (AMD EPYC), summing to 14 min.", "r²SCAN single point, 9 runs: from 21 s (24 atoms, 25 k-points, cell with vacuum) to 3.3 min (60 atoms, 63 k-points, cell with vacuum) on 16 vCPUs (AMD EPYC), summing to 12 min.", "r²SCAN single point, 2 runs: 26 s (12 atoms, 150 k-points) and 27 s (24 atoms, 9 k-points, cell with vacuum) on 4 vCPUs (AMD EPYC).", "r²SCAN single point with band energies, 3 runs (cell with vacuum): from 48 s (36 atoms, 25 k-points, bands at 16 k-points) to 13 min (144 atoms, 9 k-points, bands at 12 k-points) on 16 vCPUs (AMD EPYC), summing to 17 min.", "r²SCAN single point with band energies, 2 runs (12 atoms, bands at 1 k-point): 11 s (54 k-points) and 11 s (32 k-points) on 4 vCPUs (AMD EPYC).", "HSE06 single point with band energies (12 atoms, 54 k-points, bands at 4 k-points): 43 s on 16 vCPUs (AMD EPYC).", "HSE06 single point, 2 runs (cell with vacuum): 5.2 min (24 atoms, 9 k-points) and 30 min (36 atoms, 12 k-points) on 16 vCPUs (AMD EPYC).", "Together these used 23 vCPU-hours.", "These runs were for 3 cuts of its faces together."]}}